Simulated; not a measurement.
{"formula": "Na2TlPuBr6", "space_group": "R3", "property": "refractive index and optical absorption", "method": {"name": "r²SCAN+rVV10 by independent particles, moved to HSE06's gap, without excitons, local fields, phonons or spin–orbit coupling", "program": "dft", "known_error": "We have no test on magnets, and in our tests on 54 other crystals with direct gaps over 1.2 eV, it missed the refractive index measured below the gap by 3% on average."}, "notes": ["Spin–orbit coupling, which is left out, splits a partly filled f shell, and may change the gap and this spectrum markedly.", "The onsets share the error of HSE06's gap. We have no test on such magnets, and in our tests on four magnetic dioxides of actinides HSE06 missed the measured gap by 0.3 eV on average.", "Coordinates of k are in the reciprocal axes of the conventional cell.", "The remaining notes are on the crystal's structure and ground state.", "A partly filled 5f shell has several states in r²SCAN, and a calculation can end in one that is up to 0.1 eV per atom above the lowest, with another gap and another ranking of the magnetic orders.", "r²SCAN puts the filled 5f levels of plutonium too high and the empty ones too low, so the real gap may be much wider than r²SCAN's, as it was by 1.5 to 2 eV in our tests of three dioxides.", "With spin–orbit coupling a gap in r²SCAN+rVV10 is usually too narrow, so it needn't be nearer the real one than the gap without.", "r²SCAN+rVV10 can choose the wrong magnetic order, or give one to a crystal that really has none."], "caution": "Some of these results are doubtful; see the notes after them.", "structure": {"cell": {"a": 7.488, "c": 20.366}, "sites": [["Na", "3a", 0, 0, 0], ["Na", "3a", 0, 0, 0.4843], ["Tl", "3a", 0, 0, 0.1979], ["Pu", "3a", 0, 0, 0.6773], ["Br", "9b", -0.0032, 0.3397, 0.4158], ["Br", "9b", 0.0141, 0.6063, 0.2523]], "relaxed_in": "r²SCAN+rVV10", "starting_structure": "a calculated one from the Alexandria database"}, "values": {"refractive_index_at_long_wavelengths": 1.77, "electronic_permittivity": 3.12, "refractive_index_at_589_nm": 1.8, "refractive_index_at_589_nm_by_polarisation": {"across c": 1.8, "along c": 1.79}, "birefringence_at_long_wavelengths": 0.011, "birefringence_at_589_nm": 0.012, "abbe_number": 35, "onset_of_direct_absorption_at_1_per_μm_eV": 4.58, "onset_above_band_gap_eV": 1.28, "onset_of_direct_absorption_at_10_per_μm_eV": 5.74, "direct_absorption_at_589_nm_per_μm": 0, "efficiency_of_an_ideal_solar_cell_0.5_μm_thick_by_direct_absorption_percent": 0.5}, "ground_state": {"method": "r²SCAN+rVV10", "program": "dft", "energy_above_hull_meV_per_atom": 50, "magnetic_order": "ferromagnetic", "kind_of_order_is_decided_in_this_method": false}, "notes_on_the_results": {"notes": ["Every transition is moved up by 2.22 eV, which makes the least direct gap 3.32 eV, as in HSE06. That is also its band gap, to within 0.02 eV.", "The transition across r²SCAN+rVV10's least direct gap, at the zone-boundary point k = (0, 0.5, 1), is forbidden or nearly so: its Kane energy 2|p|²/m is under 0.01 eV. No transition at that point up to 3.0 eV higher has a mean Kane energy of 1 eV.", "Direct absorption that is under 1 per μm, but can still matter in a thick piece, begins at the least direct gap of 3.32 eV.", "Some polarisation reaches 1 per μm at 3.56 eV, but from 4.24 to 4.57 eV none does, and only at 4.60 eV do they all. In between, the strongest absorption falls back to 0.00 per μm, at 4.42 eV.", "Up to 10 eV, the mean ε₂, smoothed by 0.1 eV, has peaks of 0.19 at 4.7 eV, 1.2 at 6.2 eV and 4.8 at 8.2 eV.", "The shift exceeds the gap that it corrects, so the strength of the absorption near the edge is uncertain. Where that absorption is strong, the index is uncertain too, even at long wavelengths. In a magnet one shift for all transitions is crude, and those within an ion's own shell, which colour many such crystals, are missing. Its magnetic order, with its orbitals, has less symmetry than the given structure, and so adds to any difference between polarisations. Domains, or warmth, would average that part out. With Tl and Pu, spin–orbit coupling could lower the edge by anything from almost nothing to about 1.2 eV, and no value from this spectrum is corrected for that. If p, d or f levels of Tl and Pu form a band edge, spin–orbit coupling mixes them, which can brighten a weak or forbidden transition, though not one that parity forbids, and can shrink the spread between polarisations. r²SCAN+rVV10 misplaces the f levels of Pu, so the transitions from or to them are unreliable.", "The order of its spins splits polarisations that the given structure makes alike, so the spread of the onsets is unsure, and the birefringence may owe something to that order.", "A weaker band lies below the main absorption, and the onset at 1 per μm may be either's.", "The remaining notes are on the crystal's structure and ground state.", "The ground state's moments on plutonium are the spins alone, without the orbital moments that spin–orbit coupling brings. The real moments on plutonium, and their order, may be quite different, or they may vanish.", "The magnetic order is undecided, since the lowest states are too close to rank with confidence.", "A distortion to a lower symmetry strains the crystal by up to 0.3% and shifts atoms by up to 0.04 Å, which is averaged out in the structure that is given."]}, "run_times": {"this_property": ["HSE06 single point with band energies, 2 runs (10 atoms, 3×3×3 k-mesh, bands at 8 k-points, spin-polarised): 9.1 to 13 min each on 16 vCPUs (Intel Xeon).", "PBEsol+U single point, 2 runs (10 atoms, 8 k-points, spin-polarised): 14 to 59 s each on 4 vCPUs (Intel Xeon).", "PBEsol+U search for the lowest filling of the orbitals (10 atoms, 8 k-points, spin-polarised, light settings): 2.6 min on 4 vCPUs (Intel Xeon).", "r²SCAN+rVV10 single point with independent-particle optics, 2 runs (10 atoms, 5×5×5 k-mesh, spin-polarised): 8.5 min (1 k-point for the optics, 29 empty bands) and 16 min (70 empty bands, k·p interpolation between the k-points) on 16 vCPUs (Intel Xeon).", "Together these used 13 vCPU-hours."]}}